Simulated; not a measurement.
{"formula": "C6H10N4O8S2Zn", "space_group": "P-1", "property": "orbital make-up of the electronic states", "method": {"name": "r²SCAN+rVV10, with Löwdin's projections of the states", "program": "our DFT code", "known_error": "In our tests on 61 crystals, our DFT code and VASP agreed within 0.05 eV on a centre and 1 point on a share nine times in ten, but another choice of orbitals often changes a share by 10 to 60% of itself, and typically moves a centre by 0.1 eV, or by 0.3 for an early metal's d and 0.7 for a metal's p."}, "notes": ["Our DFT code projects the states on free atoms' orbitals, made orthogonal by Löwdin's method, and our own script averages over energy, so counts and shares are approximate.", "A shell's centre is the mean energy of the middle 80% of its filled states, over all its element's atoms, and its marks are the means around their 10% and 90% points. Its count includes its share of the bonds, so a formally empty shell has one too.", "In our tests against measurement (in arXiv:1505.05245 and arXiv:2007.11150), r²SCAN put the d states of Zn and Cd 1.6 to 3.2 eV too high.", "Energies are from the valence-band top, and states are counted down to −12 eV, or −17 for Zn 3d. A shell may have gaps between its marks, so its centre is a mean and needn't be a level. Weight in a distant band can pull a mark far out, and the centre too.", "The shares of the highest filled and the lowest empty state are means over any states that are degenerate with them. Those within 0.3 eV can differ, since a flatter band nearby can outweigh that state.", "The rest of the states lies in shells that aren't named, such as most elements' outer s, or in no orbital, as between the atoms. Most metals' empty p shells aren't projected on, so their neighbours' counts and shares take in part of that weight.", "The remaining notes are on the crystal's structure and ground state.", "The gap in r²SCAN+rVV10 is typically 20 to 30% too narrow, by our tests."], "caution": "Some of these results are doubtful; see the notes after them.", "values": {"filled_shells": {"Zn 3d": {"electrons_per_atom": 10.0, "centre_eV": -3.78, "lower_mark_eV": -5.1, "upper_mark_eV": -1.7}, "C 2p": {"electrons_per_atom": 2.8, "centre_eV": -4.38, "lower_mark_eV": -9.3, "upper_mark_eV": -0.3}, "O 2p": {"electrons_per_atom": 4.9, "centre_eV": -3.19, "lower_mark_eV": -7.2, "upper_mark_eV": -0.7}, "N 2p": {"electrons_per_atom": 3.4, "centre_eV": -4.77, "lower_mark_eV": -9.9, "upper_mark_eV": -0.5}, "H 1s": {"electrons_per_atom": 0.5, "centre_eV": -6.85, "lower_mark_eV": -9.8, "upper_mark_eV": -4.1}, "S 3p": {"electrons_per_atom": 1.5, "centre_eV": -6.86, "lower_mark_eV": -11.1, "upper_mark_eV": -4.2}}, "shares_within_0.3_eV_of_the_valence_band_top_percent": {"C 2p": 38, "O 2p": 36, "N 2p": 21, "Zn 3d": 3, "the rest": 2}, "shares_within_0.3_eV_of_the_conduction_band_bottom_percent": {"C 2p": 47, "N 2p": 44, "S 3p": 1, "O 2p": 1, "the rest": 7}, "shares_of_the_highest_filled_state_percent": {"C 2p": 52, "O 2p": 27, "N 2p": 20, "the rest": 1}, "shares_of_the_lowest_empty_state_percent": {"C 2p": 45, "N 2p": 45, "S 3p": 2, "O 2p": 1, "the rest": 7}}, "structure": {"cell": {"a": 7.04, "b": 7.286, "c": 7.344, "alpha": 61.26, "beta": 67.01, "gamma": 71.6}, "sites": [["Zn", "1a", 0, 0, 0], ["C", "2i", 0.1872, 0.8226, 0.6466], ["C", "2i", 0.2852, 0.8785, 0.4246], ["C", "2i", 0.3196, 0.085, 0.341], ["O", "2i", 0.0502, 0.3111, 0.8734], ["O", "2i", 0.194, 0.5762, 0.4044], ["O", "2i", 0.2922, 0.8866, 0.0702], ["O", "2i", 0.444, 0.3674, 0.7607], ["N", "2i", 0.1631, 0.9837, 0.6958], ["N", "2i", 0.2461, 0.1402, 0.5082], ["H", "2i", -0.0037, 0.3979, 0.7488], ["H", "2i", 0.1323, 0.6773, 0.7713], ["H", "2i", 0.198, 0.3256, 0.827], ["H", "2i", 0.2405, 0.2861, 0.4995], ["H", "2i", 0.3901, 0.1909, 0.1781], ["S", "2i", 0.338, 0.7318, 0.2756]], "relaxed_in": "r²SCAN+rVV10", "starting_structure": "a measured one from the Crystallography Open Database"}, "ground_state": {"method": "r²SCAN+rVV10", "program": "our DFT code", "energy_above_hull_meV_per_atom": 205, "magnetic_order": "none"}, "notes_on_the_results": {"notes": ["What a shell has below the lowest energy that is counted, as in the 2s bands of N, O and F, is left out, so its count can be short. That limit may run through a band here, so the marks and centres of S 3p may depend on it."]}, "run_times": {"this_property": ["Our DFT code, r²SCAN+rVV10 single point with density of states (31 atoms, 4×4×4 k-mesh, 9×9×9 k-mesh for the density of states): 59 s on 16 vCPUs (AMD EPYC)."]}}